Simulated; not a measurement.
{"formula": "Cs2PbCl6", "space_group": "Fm-3m", "property": "band gap under pressure", "method": {"name": "r²SCAN+rVV10, from cells of slightly less and more volume with the shape and atoms relaxed, at 0 K", "program": "dft", "known_error": "In our tests of r²SCAN on nine mostly stiff crystals without moments, the gap's dE/d ln V was on average 1.0 eV from the measured one and its dE/dP 7 meV per GPa, though a soft crystal's error per GPa can be many times that."}, "notes": ["The slopes leave out spin–orbit coupling, which can change them.", "The remaining notes are on the crystal's structure and ground state.", "The gap of a halide in r²SCAN+rVV10 is typically 25 to 35% too narrow, by our tests."], "structure": {"cell": {"a": 10.363}, "sites": [["Cs", "8c", 0.25, 0.25, 0.25], ["Pb", "4a", 0, 0, 0], ["Cl", "24e", 0.2454, 0, 0]], "relaxed_in": "r²SCAN+rVV10", "starting_structure": "a measured one from the Crystallography Open Database"}, "values": {"gap_slope_with_pressure_meV_per_GPa": -125, "gap_slope_with_log_volume_eV": 1.93, "least_direct_gap_slope_with_log_volume_eV": 1.93, "hydrostatic_bulk_modulus_GPa": 15.5}, "ground_state": {"method": "r²SCAN+rVV10", "program": "dft", "energy_above_hull_meV_per_atom": 0, "band_gap_eV": 1.59, "band_gap_with_spin_orbit_eV": 1.6, "magnetic_order": "none"}, "notes_on_the_results": {"notes": ["With 2% less and more volume (steps of 0.02 in ln V), and the shape and atoms relaxed, the pressure changes by +0.33 and −0.29 GPa, which is a bulk modulus of 15.5 GPa.", "The r²SCAN+rVV10 gap changes by −39 meV when squeezed and by +39 meV when stretched, so dE/d ln V is 1.93 eV and dE/dP is −124.8 meV per GPa.", "The gap stays direct, so the least direct gap has nearly the same slope."]}, "run_times": {"this_property": ["r²SCAN+rVV10 relaxation in a fixed cell, 3 runs (9 atoms, 5×5×5 k-mesh): from 14 s (2 steps) to 18 s (3 steps) on 4 vCPUs (AMD EPYC), summing to 49 s.", "r²SCAN+rVV10 single point with band energies, 3 runs (9 atoms, bands at 8 k-points): from 7 s (3×3×3 k-mesh) to 9 s (4×4×4 k-mesh) on 4 vCPUs (AMD EPYC), summing to 25 s.", "Together these used 4.9 vCPU-minutes."]}}